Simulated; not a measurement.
{"material": "amorphous Si₈₀Mg₂₀ oxynitride with 80% N", "family": "silicate glasses and oxynitrides", "design": {"base": "Si", "second": "Mg", "second_percent": 20, "third": null, "third_percent": 0, "fourth": null, "fourth_percent": 0, "nitrogen": 80}, "nominal_atomic_percent": {"Mg": 8.75, "N": 45.0, "O": 11.25, "Si": 35.0}, "method": "One cell of this glass, which learned potentials quenched from the melt and DFT then relaxed. One cell's values scatter about the glass's. Springs kept the hot anions from pairing. So fast a quench leaves more disorder than a real glass has, and the composition may really crystallise or unmix. VASP then calculated the cells in r²SCAN+rVV10 at one k-point, without spin. A cell counts as relaxed if no force is over 0.15 eV/Å. A learned potential proposes how the ions follow a strain or a field, and directions in which it slides are pinned. That can leave one cell's modulus a fifth too high. The moduli are Voigt's averages, an upper bound. Neighbours are counted within 1.32 times the cation's usual distance to its three nearest anions, and their means are over the cations. The mean bond length averages each kind of bond's median. The formation energy is from the elements' crystals and molecules, whose runs had their own cutoff and k-meshes, with no correction. The electrons' responses are plain r²SCAN's. The spectrum is of independent electrons on a finer mesh, with the empty bands raised by HSE06's shift. Tauc's line is fitted where α is 30,000 to 200,000 per cm, and no gap is given where it ends well below the cells' lowest transitions. The index is at 633 nm, from ε∞ in a finite field, with that spectrum's dispersion.", "check_against_measurements": {"summary": "Against measurements on dense films and bulk glasses of oxides and oxynitrides, this method's mean error, and its root-mean-square error in a change, were: density 1% low and 5% (45 cases); Young's modulus 18% low and 21% (29 cases); index 1% high and 3% (34 cases); dielectric constant κ 3% low and 37% (76 cases); Tauc gap 13% low and 23% (31 cases, and 1 with no value). Over amorphous materials of all sorts, they were 1% high and 2% for 50 bond lengths, and 1% high and 13% for 53 coordination numbers. No formation energy or thermal conductivity was compared.", "properties": {"density": {"bar": "met", "least_change_taken_as_resolved": "12%"}, "Young's modulus": {"bar": "missed, with an error in a change of 21% (23% among films), against a bar of 11% and 64% for predicting no change", "least_change_taken_as_resolved": "26%"}, "refractive index": {"bar": "missed, with an error in a change of 4.1% among films, against a bar of 3.5% and 19% for predicting no change", "least_change_taken_as_resolved": "7%"}, "dielectric constant κ": {"bar": "missed, with an error in a change of 37% (45% among films), against a bar of 15% and 90% for predicting no change", "least_change_taken_as_resolved": "45%"}, "Tauc gap": {"bar": "missed, with an error in a change of 23%, against a bar of 9% and 39% for predicting no change", "least_change_taken_as_resolved": "26%"}, "mean bond length": {"bar": "missed, with an error in a change of 2.7% among films, against a bar of 2% and 22% for predicting no change", "least_change_taken_as_resolved": "4%"}, "mean coordination number": {"bar": "missed, with an error in a change of 13% (15% among films), against a bar of 10% and 69% for predicting no change", "least_change_taken_as_resolved": "17%"}}}, "atoms_in_the_cell": {"Mg": 9, "N": 44, "O": 11, "Si": 34}, "density_g_per_cm3": 3.125, "youngs_modulus_gpa": 238.158, "mean_coordination": 4.233, "mean_bond_length_angstrom": 1.823, "formation_energy_ev_per_atom": -1.498, "static_dielectric_constant": 9.097, "refractive_index": 1.968, "tauc_gap_ev": 5.286, "bulk_modulus_gpa": 155.982, "shear_modulus_gpa": 95.605, "electronic_dielectric_constant": 3.777, "hse06_gap_between_levels_at_gamma_ev": 4.775, "failures": [], "structure_from_the_learned_potential": {"cubic_cell_side_angstrom": 10.149, "positions_angstrom": {"Mg": [[6.058, 5.868, 5.07], [0.749, 5.201, 1.995], [1.694, 1.518, 9.284], [5.329, 8.086, 2.581], [4.305, 9.608, 9.113], [6.041, 3.019, 3.427], [7.223, 7.535, 7.217], [0.618, 3.218, 6.564], [9.751, 8.511, 7.594]], "N": [[0.536, 8.255, 3.562], [2.921, 1.24, 7.725], [1.782, 7.988, 10.05], [7.573, 1.646, 2.548], [8.396, 6.294, 3.685], [0.576, 9.934, 8.611], [5.742, 5.688, 9.566], [4.962, 3.582, 7.805], [9.633, 3.855, 3.259], [3.068, 6.074, 9.259], [8.165, 0.104, 7.664], [7.086, 7.533, 1.28], [3.382, 4.482, 4.339], [2.661, 6.026, 1.994], [1.686, 2.441, 5.055], [4.434, 7.962, 0.711], [8.695, 4.679, 8.869], [4.188, 6.082, 6.6], [8.338, 9.114, 3.555], [3.002, 3.157, 9.673], [2.366, 4.106, 7.343], [9.16, 2.52, 0.825], [0.066, 0.978, 3.248], [9.625, 9.225, 1.083], [6.487, 2.908, 10.085], [6.788, 5.535, 7.023], [2.51, 2.478, 2.371], [9.595, 1.34, 6.105], [9.244, 7.502, 5.958], [4.721, 4.022, 1.757], [0.748, 4.684, 9.985], [8.754, 7.547, 9.05], [3.08, 8.459, 7.504], [4.317, 9.756, 5.862], [9.294, 4.711, 6.083], [9.389, 6.384, 1.073], [7.492, 2.75, 7.311], [5.634, 0.91, 8.377], [0.085, 2.413, 8.462], [4.47, 1.99, 4.263], [6.158, 8.459, 8.806], [0.692, 6.554, 7.942], [1.586, 9.861, 5.483], [6.858, 0.911, 5.121]], "O": [[7.415, 0.337, 0.142], [5.888, 7.773, 5.706], [7.162, 4.794, 1.697], [1.467, 5.891, 5.509], [5.17, 6.254, 3.293], [3.199, 7.736, 4.729], [4.079, 1.164, 1.03], [5.695, 9.845, 3.394], [2.765, 9.683, 2.99], [7.112, 4.16, 4.527], [1.692, 0.423, 0.76]], "Si": [[7.963, 6.161, 2.004], [2.986, 2.789, 4.082], [4.278, 7.942, 6.077], [9.312, 2.363, 2.564], [3.449, 2.825, 7.913], [7.862, 1.327, 6.389], [8.643, 7.918, 0.526], [5.298, 5.301, 7.806], [3.91, 5.312, 2.88], [6.013, 4.44, 0.583], [9.686, 3.482, 9.627], [3.663, 2.828, 1.097], [9.812, 9.52, 2.748], [7.252, 0.247, 3.592], [5.138, 0.589, 4.819], [0.701, 1.121, 4.92], [5.864, 7.376, 10.095], [0.812, 9.347, 0.03], [8.01, 4.417, 7.307], [9.124, 7.75, 4.302], [9.718, 0.931, 7.873], [2.043, 8.768, 4.227], [2.897, 5.151, 5.918], [6.858, 10.009, 8.793], [2.863, 10.06, 6.684], [2.742, 0.796, 1.985], [3.032, 6.985, 0.647], [7.563, 1.821, 0.785], [6.143, 2.486, 8.394], [8.65, 4.652, 4.37], [2.168, 7.331, 8.466], [9.661, 6.047, 9.389], [0.108, 6.173, 6.368], [2.214, 4.628, 9.103]]}}, "structure_relaxed_by_dft": {"cubic_cell_side_angstrom": 10.147, "positions_angstrom": {"Mg": [[6.049, 5.859, 5.07], [0.751, 5.2, 1.981], [1.705, 1.509, 9.286], [5.303, 8.088, 2.587], [4.314, 9.588, 9.074], [6.037, 3.023, 3.415], [7.219, 7.537, 7.212], [0.612, 3.22, 6.562], [9.751, 8.506, 7.602]], "N": [[0.536, 8.252, 3.562], [2.932, 1.236, 7.724], [1.786, 7.988, 10.049], [7.576, 1.639, 2.549], [8.398, 6.291, 3.689], [0.589, 9.932, 8.61], [5.735, 5.688, 9.573], [4.956, 3.583, 7.814], [9.63, 3.853, 3.25], [3.071, 6.074, 9.258], [8.176, 0.102, 7.666], [7.082, 7.53, 1.283], [3.385, 4.487, 4.342], [2.66, 6.021, 1.991], [1.699, 2.437, 5.068], [4.429, 7.962, 0.715], [8.692, 4.677, 8.857], [4.177, 6.086, 6.603], [8.339, 9.107, 3.548], [2.99, 3.156, 9.676], [2.368, 4.11, 7.345], [9.151, 2.518, 0.815], [0.071, 0.98, 3.249], [9.621, 9.228, 1.076], [6.481, 2.904, 10.086], [6.775, 5.537, 7.026], [2.518, 2.476, 2.384], [9.595, 1.351, 6.103], [9.238, 7.507, 5.962], [4.722, 4.023, 1.763], [0.745, 4.689, 9.984], [8.75, 7.547, 9.048], [3.087, 8.452, 7.498], [4.313, 9.751, 5.859], [9.286, 4.712, 6.077], [9.385, 6.385, 1.074], [7.488, 2.754, 7.304], [5.644, 0.909, 8.354], [0.101, 2.411, 8.458], [4.482, 2.001, 4.275], [6.155, 8.453, 8.809], [0.687, 6.549, 7.946], [1.581, 9.854, 5.482], [6.867, 0.894, 5.124]], "O": [[7.408, 0.333, 0.139], [5.888, 7.766, 5.706], [7.164, 4.793, 1.695], [1.462, 5.902, 5.51], [5.178, 6.254, 3.288], [3.207, 7.733, 4.714], [4.083, 1.166, 1.028], [5.687, 9.841, 3.393], [2.772, 9.681, 2.989], [7.107, 4.156, 4.523], [1.686, 0.427, 0.769]], "Si": [[7.96, 6.162, 2.009], [2.995, 2.791, 4.091], [4.275, 7.939, 6.07], [9.317, 2.359, 2.556], [3.445, 2.823, 7.915], [7.86, 1.328, 6.397], [8.639, 7.917, 0.528], [5.284, 5.304, 7.815], [3.909, 5.315, 2.884], [6.007, 4.437, 0.585], [9.686, 3.48, 9.614], [3.659, 2.834, 1.102], [9.814, 9.521, 2.744], [7.249, 0.239, 3.59], [5.14, 0.593, 4.827], [0.704, 1.121, 4.92], [5.859, 7.375, 10.102], [0.815, 9.344, 0.031], [7.999, 4.42, 7.301], [9.126, 7.748, 4.304], [9.728, 0.927, 7.87], [2.043, 8.765, 4.22], [2.893, 5.156, 5.914], [6.858, 10.002, 8.786], [2.858, 10.059, 6.678], [2.743, 0.798, 1.987], [3.03, 6.985, 0.648], [7.557, 1.818, 0.787], [6.145, 2.486, 8.39], [8.647, 4.65, 4.363], [2.167, 7.326, 8.464], [9.653, 6.045, 9.39], [0.099, 6.175, 6.369], [2.212, 4.633, 9.105]]}}, "run_times": ["melt and quench on the learned potential PET-MAD-S 1.6 (with VASP's single points, to correct its pressure), 6 runs (98 to 103 atoms): 8,629 to 11,036 s each on 4 vCPUs (AMD EPYC).", "r²SCAN+rVV10 relaxation in VASP, 6 runs (98 to 103 atoms): 197 to 408 s each on 16 vCPUs (AMD EPYC, Intel Xeon).", "r²SCAN response to a field in VASP, 4 runs (98 to 103 atoms): 571 to 985 s each on 16 vCPUs (AMD EPYC).", "r²SCAN+rVV10 force constants in VASP, 4 runs (98 to 103 atoms): 360 to 724 s each on 16 vCPUs (AMD EPYC, Intel Xeon).", "r²SCAN+rVV10 elastic constants in VASP, 6 runs (98 to 103 atoms): 532 to 860 s each on 16 vCPUs (AMD EPYC, Intel Xeon).", "HSE06 levels in VASP, 4 runs (98 to 103 atoms): 72 to 166 s each on 16 vCPUs (AMD EPYC, Intel Xeon).", "r²SCAN optical spectrum in VASP, 4 runs (98 to 103 atoms): 332 to 586 s each on 16 vCPUs (AMD EPYC, Intel Xeon)."]}